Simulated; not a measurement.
{"formula": "Bi6ZnO7(PO4)2", "space_group": "C2", "property": "point defect", "of": {"defect": "Zn vacancy"}, "method": {"name": "HSE06 supercell at one k-point, with the atoms held where r²SCAN left them after a search in PBEsol, and corrected for its size", "program": "VASP 6.6.1, with our DFT code for the band gap and the permittivities, and pydefect 0.10.1 for the correction", "known_error": "This sort of defect wasn't checked systematically, but donors' levels deeper than 0.1 eV were 0.3 eV from measured ones on average, and anion vacancies' 0.5 eV."}, "notes": ["Charges from +4 to −2 were calculated, in a supercell of 144 atoms whose images lie 11.2 Å apart. There, at one mean-value k-point, away from Γ, VASP relaxed 54 defect structures with PBEsol, and then, with r²SCAN, the best at each charge that the defect held. A relaxation stops, often at its first step in the second functional, once it is predicted to gain under 4 meV more in the first or 8 meV in the second, and that gain is counted. One that runs out of steps may have up to 50 meV left. The size correction (after Kumagai and Oba) uses a static permittivity of 20 to 38 by axis.", "At a charge of 0 or above, the vacancy's holes can bond the anions around it in many ways. So further starting structures brought those anions together, or moved one towards the empty site. The most promising new structures, if any, were also relaxed in r²SCAN, and count where it finds them clearly lower. A still lower one isn't ruled out.", "Each charge's spin was chosen at a k-point that splits degenerate levels, and in PBEsol unless another came close there, so a higher one may be the true one. Only the nearest neighbours are listed, so longer bonds may be left out.", "In such a compound of Bi, HSE06's gap may be too wide as well as too narrow, and the levels' depths err with it.", "The remaining notes are on the crystal's structure and ground state.", "With spin–orbit coupling a gap in r²SCAN is usually too narrow, so it needn't be nearer the real one than the gap without."], "caution": "Some of these results are doubtful; see the notes after them.", "values": {"host_band_gap_eV": 4.06, "stable_charges": null, "transition_levels": [{"charges": "+2/-2", "above_valence_band_eV": null, "below_conduction_band_eV": null}]}, "structure": {"cell": {"a": 15.232, "b": 5.456, "c": 17.123, "beta": 104.6}, "sites": [["Bi", "4c", 0.0219, 0, 0.4039], ["Bi", "4c", 0.0278, 0.543, 0.7444], ["Bi", "4c", 0.0709, 1.0072, 0.924], ["Bi", "4c", 0.0958, 0.5032, 0.0881], ["Bi", "4c", 0.1429, 0.0201, 0.244], ["Bi", "4c", 0.2083, 0.4855, 0.3904], ["Zn", "4c", 0.1893, 0.9761, 0.77], ["P", "4c", 0.1389, 0.4371, 0.5754], ["P", "4c", 0.2163, 0.4667, 0.8979], ["O", "2a", 0, 0.26, 0], ["O", "2a", 0, 0.7502, 0], ["O", "4c", 0.0229, 0.7373, 0.1612], ["O", "4c", 0.0327, 0.2333, 0.1595], ["O", "4c", 0.0516, 0.3837, 0.6044], ["O", "4c", 0.0688, 0.911, 0.7099], ["O", "4c", 0.0924, 0.7201, 0.3375], ["O", "4c", 0.0944, 0.2102, 0.3365], ["O", "4c", 0.1409, 0.2719, 0.5026], ["O", "4c", 0.1438, 0.7087, 0.5553], ["O", "4c", 0.1754, 0.6945, 0.8462], ["O", "4c", 0.176, 0.4502, 0.9706], ["O", "4c", 0.1808, 0.2386, 0.8438], ["O", "4c", 0.1795, -0.0239, 0.0835], ["O", "4c", 0.2063, 0.4034, 0.2646], ["O", "4c", 0.2222, 0.3598, 0.6449]], "relaxed_in": "r²SCAN", "starting_structure": "a calculated one from the Materials Project"}, "ground_state": {"method": "r²SCAN", "program": "our DFT code", "energy_above_hull_meV_per_atom": 0, "magnetic_order": "none"}, "notes_on_the_results": {"notes": ["VASP then ran HSE06 on seven of the defect's structures and on the perfect cell, with the atoms held. Those are the states that were stable in r²SCAN or might become so, and the hybrid hasn't tested any other charge. The valence-band top is the perfect cell's highest level, moved by r²SCAN's step from its k-point to the true top, and the gap of 4.1 eV is HSE06's by our DFT code. These values leave out spin–orbit coupling, which narrows the ground state's gap by 0.39 eV.", "The study in r²SCAN has these doubts. The energy at a charge of +4 turns on whether one of its orbitals shifts with a band edge from r²SCAN to HSE06, so neither that nor its levels are settled. The closed shell at a charge of 0 came out unstable beside a stable open one, from whose structure it wasn't started. So a lower form or spin of it may have been missed, and its energy and levels aren't settled. Whether a charge more positive than +2 is stable isn't known, since that turns on an energy that this method can't give. The hybrid ran only on its structures, so a level beside a charge of 0 isn't settled here either.", "As the Fermi level rises through the gap, the defect's charge seems to go from +2 to −2. (+2/−2) isn't settled, and came out 1.44 eV above the valence-band top and 2.62 eV below the conduction-band bottom. It takes more than one electron at once (negative U), and there the charge +1 lies 0.03 eV higher, 0 lies 0.43 eV higher and −1 lies 0.57 eV higher.", "Counting from the valence-band top, the study from r²SCAN's energies, in the same gap, has (+4/+2) at 0.08 eV; (+2/+1) at 1.38 eV; (+1/−2) at 1.39 eV. Not all of that study's levels are settled.", "At a charge of −2, its 4 nearest O (at first 1.87 to 2.06 Å away) move by up to 0.3 Å outwards and 0.1 Å inwards. At a charge of +2, with two unpaired electrons and 97% of the atoms' spin on two O, one O atom nearby moves 1.1 Å towards the site, and then has 1 O at 1.22 Å, while one other O atom moves 1.1 Å towards the site.", "At a charge of +3, HSE06 leaves a force of 1.8 eV/Å, net of any in the perfect cell, on an atom of a localised state that misses being stable by 0.47 eV, so that state might gain up to some tenths of an eV by relaxing.", "The remaining notes are on the crystal's structure and ground state.", "The ground state's band edges weren't searched for again with spin–orbit coupling, so its gap with that may be too wide.", "Without spin–orbit coupling, a wide gap in r²SCAN of an oxide of Bi is typically within about 10% of the measured edge of absorption."]}, "run_times": {"this_property": ["Our DFT code, r²SCAN single point, 2 runs (48 atoms): 20 s (25 k-points) and 49 s (80 k-points) on 16 vCPUs (AMD EPYC).", "Our DFT code, HSE06 single point with band energies (48 atoms, 12 k-points, bands at 5 k-points): 7.1 min on 32 vCPUs (AMD EPYC).", "Our DFT code, r²SCAN single point with band energies (48 atoms, 36 k-points, bands at 4 k-points): 28 s on 16 vCPUs (AMD EPYC).", "Our DFT code, r²SCAN DFPT Γ-point phonons, permittivity and Born charges with their ground state (48 atoms, 25 k-points, further k-points of its own for the field's response): 9.5 min on 16 vCPUs (AMD EPYC).", "pydefect, finite-size charge corrections, 59 runs: 2 to 4 s each on 4 vCPUs, summing to 3.1 min.", "Its runs, timed or not, include those on the perfect crystal, and the semilocal search for the defect's structures."]}}